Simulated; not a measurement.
{"formula": "YRuIn5", "space_group": "P4/mmm", "property": "Mössbauer parameters", "of": {"nucleus": "99Ru"}, "method": {"name": "r²SCAN", "program": "dft", "known_error": "In our tests its isomer shifts missed 11 measured ones by 0.06 mm/s on average, of a range of 1.9."}, "notes": ["The parameters are for atoms at rest. Velocities are for the γ ray of 89.4 keV. The coupling is eQVzz, for the excited level's tabulated quadrupole moment Q of +231 mb (Stone, IAEA, INDC(NDS)-0833, 2021).", "The isomer shift is against Ru metal, from the density at the nucleus by a straight line that is fitted to the measured shifts of 11 sites. Four of those are complex ions, which we calculated in salts of our own choice. We haven't compared this nucleus's calculated couplings with measured ones.", "Spin–orbit coupling is left out, which can move the gradients at and beside In. In our tests it moved some heavy elements' by next to nothing, and Bi's in Bi₂Se₃ by over half."], "caution": "Some of these results are doubtful; see the notes after them.", "structure": {"cell": {"a": 4.621, "c": 7.502}, "sites": [["Y", "1a", 0, 0, 0], ["Ru", "1b", 0, 0, 0.5], ["In", "1c", 0.5, 0.5, 0], ["In", "4i", 0, 0.5, 0.3035]], "relaxed_in": "r²SCAN", "starting_structure": "a calculated one from the Alexandria database"}, "values": {"sites": {"Ru": {"isomer_shift_mm_per_s": -0.6, "quadrupole_coupling_mm_per_s": 0.09, "Vzz_1e21_V_per_m2": 1.15, "asymmetry": 0, "Vzz_axis": "along c"}}}, "ground_state": {"method": "r²SCAN", "program": "dft", "energy_above_hull_meV_per_atom": 1, "magnetic_order": "none"}, "notes_on_the_results": {"notes": ["At Ru, a coarser mesh of k-points changes the quadrupole coupling by 0.02 mm/s.", "By Löwdin's projections, Ru's d orbitals hold 7.68 electrons, and dxy + dx²−y² − (dxz + dyz)/2 − dz² is +0.05, with z along the axis of Vzz. These counts move charge from anions to cations, so they compare only between sites with like neighbours, and to about 0.03 electron. A positive imbalance makes Vzz more positive, but uneven p orbitals, which aren't counted, often outweigh it."]}, "run_times": {"this_property": ["r²SCAN single point with electric field gradients (7 atoms, 2,592 k-points): 10 s on 16 vCPUs (AMD EPYC).", "r²SCAN single point with electric field gradients (7 atoms, 1,210 k-points): 21 s on 4 vCPUs (AMD EPYC).", "r²SCAN single point (7 atoms, 576 k-points): 19 s on 4 vCPUs (AMD EPYC).", "Together these used 5.3 vCPU-minutes."]}}